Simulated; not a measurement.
{"film": "amorphous In–Ga oxide (In:Ga = 1:5)", "defect": "an added water molecule", "series": "Water molecules in amorphous In–Ga oxide (In:Ga = 1:5), from site to site", "method": "Plane-wave PAW DFT in our DFT code, at the one k-point (¼, ¼, ¼) and at the film's own fixed lattice. r²SCAN found the structures, with the middle of a smooth cutoff at 330 eV in the searches and then at 540 eV. HSE06, DD-PBE0 and HISS are single points at those structures, at 510 eV. DD-PBE0 has 1/ε∞ = 0.298 of exact exchange, by the film's calculated ε∞, and HISS is a double range-separated hybrid. An even number of electrons was relaxed without spin, and then tested for a lower magnetic state in r²SCAN, but not in the hybrids. \"HSE06, relaxed\" is no single point, but has each structure converged again in HSE06. At each charge DFT relaxed starting structures about the site. Where a first round of those gave a form of the wanted sort, with an even number of electrons, a learned potential proposed more. The lowest form of that sort was taken, which needn't be the lowest in the cell. Where hops were searched, it then settled, step by step, into any lower minimum that it reaches with its charge kept, either over less than 0.2 eV or, if that minimum is no hop away, by a way no higher than its lowest hop. The film wasn't annealed about it. Only the neutral molecule was searched, whole or split into two hydroxyls. For those, each H in turn was also tried on every O within 6 Å of the chosen one, so they needn't be neighbours. The first starts lay within about 3.5 Å of the chosen O, and were followed wherever they relaxed to. No dispersion correction was added, which would lower a molecule's energy in the film. Its turning and rattling are treated as harmonic vibrations, which is crude in a wide void. A formation energy counts from the free molecule at rest. The edges are from a 2×2×2 mesh through Γ. Electrons that spread over more than a quarter of the atoms are the band's, and give no value. Atoms' charges and spins, lengths and harmonic wavenumbers are r²SCAN's, the last with all but the defect's own atoms held. A free energy adds the ideal gases, those atoms' modes and an O₂'s spin states, less the chosen O's three modes for each O of the film that those atoms include or replace, and no other change in the film's vibrations or edges. To see whether the glass itself had relaxed, each of r²SCAN's forms was undone and relaxed, which can miss a gain. A form one hop away wasn't, and may include one. It's the end of a hop that was recorded, and others may end lower. In, Ga and Zn count as bonded to O, F or N within 2.65, 2.35 and 2.5 Å, and to Cl within 0.35 more. Two anions are bonded within 2.1 Å, or 2.3 with Cl. A metal's count of O leaves out an added O₂. Its bond to O is broken or made if it passes that length by 0.15 Å on both sides. Coordinates are in Å from the middle of the defect's anions, or from the O that has most of a lone hole, as are a form's distances to the chosen site and to other forms. The film's change leaves out any atom that is added or taken out, with its bonds.", "film's_making": "The film is modelled by 8 cubic, periodic and stoichiometric cells of 180 atoms, with no surface and no hydrogen of their own. A learned potential cooled each from a melt, at 10 K/ps from 1,900 to 700 K, at no pressure. r²SCAN relaxed the cells to zero pressure, though a cube keeps a shear stress of about 1 GPa, and aged them: it put a vacancy (neutral, and +2) or a proton at each O, or a hydride beside each metal atom, relaxed, undid that and relaxed again, and kept any form that was over 0.04 eV lower with no O–O or metal–metal bond. A wider search can still find lower ones. A sputtered or ALD film isn't made so, and its structure may differ.", "known_errors": "At 30 sites of ten such defects in three compositions, r²SCAN's search was repeated with up to twice the starts and other random shakes. Of their 55 forms, 51 kept their energy within 0.05 eV. The other four differed by 0.3 to 0.5 eV (20 to 35% of r²SCAN's mean gap), two each way, so a search can miss a lower form. In cells four times as large, relaxed again in r²SCAN at the lower cutoff and with no new search, 55 formation energies moved by 0.13 eV, and 39 levels by 0.12 (root mean squares; both about 9% of that gap). Those of charged added O, of two holes and of two trapped electrons moved by up to 0.5. At the same structures, 16 r²SCAN levels differed in VASP by 0.04 eV, and 47 formation energies by 0.08 (root mean squares; 3 and 6% of that gap).", "lab_check": "No energy or level of this defect in an amorphous film was compared with a measurement, so those and their trends with composition are unchecked. In crystals, the enthalpies of making Zn(OH)₂, GaOOH and In(OH)₃ from their metals' oxides and water vapour were compared with measured ones, at 298 K and with r²SCAN's harmonic modes. HSE06's were 20% off (0.14 eV for each H₂O; a root mean square), within our bar of 0.2 eV, DD-PBE0's 19%, HISS's 18% and r²SCAN's 6%. HSE06's changes between metals were off by 97% of the measured changes (0.2 eV), which misses our bar of 50%, mostly as it binds GaOOH's water too weakly. The other hybrids' were about as far off, and r²SCAN's by 25%.", "cell": {"atoms": "In12 Ga60 O108", "side_Å": 12.96, "film's_density_g/cm³": 5.5}, "site": "cell 5, site 79, an O that was chosen beside its cell's widest void", "cell's_gap_eV": {"r²SCAN": 2.15, "HSE06": 3.26, "DD-PBE0": 4.45, "HISS": 4.27, "HSE06, relaxed": 3.32}, "charges": [{"charge": "0", "starting_structures": "183", "it_is": "two hydroxyls", "its_anions": [{"atom": "O", "its_metals_(and_how_many_O_each_has)": "Ga at 1.94 Å (5 O), In at 2.18 Å (6 O), In at 2.62 Å (6 O)", "Bader_charge_e": -1.29}, {"atom": "O", "its_metals_(and_how_many_O_each_has)": "Ga at 2.06 Å (5 O), In at 2.15 Å (6 O)", "Bader_charge_e": -1.28}], "hydrogen": [{"nearest_O_Å": 0.969, "next_O_Å": 2.03, "between_those_O_Å": 2.94, "nearest_O's_metals": "Ga at 1.94 Å (5 O), In at 2.18 Å (6 O), In at 2.62 Å (6 O)", "other_H_Å": 5.38, "Bader_charge_e": 0.6}, {"nearest_O_Å": 0.981, "next_O_Å": 1.89, "between_those_O_Å": 2.83, "nearest_O's_metals": "Ga at 2.06 Å (5 O), In at 2.15 Å (6 O)", "other_H_Å": 5.38, "Bader_charge_e": 0.6}], "from_the_chosen_site_Å": 4.13, "film's_change": {"furthest_move": "Ga by 1.08 Å", "move_over_0.5_Å": "2 Ga and 2 O", "bonds_broken": "1 In–O and 2 Ga–O", "bonds_made": "4 Ga–O"}, "its_own_atoms'_wavenumbers_cm⁻¹": [3656, 3426, 1006, 934, 803, 550, 480, 452, 360, 325, 264, 263], "formation_energy_eV": {"r²SCAN": -0.79, "HSE06": -0.52, "DD-PBE0": -0.6, "HISS": -0.69, "HSE06, relaxed": -0.5}, "to_add_for_a_free_energy_eV": {"against": "0.01 bar of H₂O", "100 °C": 0.85}, "lowest_form_of_the_other_sort": {"it_is": "a whole molecule", "its_anions": [{"atom": "O", "its_metals_(and_how_many_O_each_has)": "In at 2.21 Å (6 O)", "Bader_charge_e": -1.25}], "hydrogen": [{"nearest_O_Å": 1.087, "next_O_Å": 1.35, "between_those_O_Å": 2.41, "nearest_O's_metals": "In at 2.21 Å (6 O)", "other_H_Å": 1.619, "Bader_charge_e": 0.64}, {"nearest_O_Å": 0.965, "next_O_Å": 2.23, "between_those_O_Å": 2.91, "nearest_O's_metals": "In at 2.21 Å (6 O)", "other_H_Å": 1.619, "Bader_charge_e": 0.58}], "from_the_chosen_site_Å": 2.34, "film's_change": {"furthest_move": "Ga by 1.10 Å", "move_over_0.5_Å": "2 Ga and 3 O", "bonds_broken": "1 In–O and 2 Ga–O", "bonds_made": "3 Ga–O"}, "atoms_within_3.5_Å_xyz": "O 0.00 0.00 0.00; H 0.50 0.74 -0.38; H -0.96 0.44 0.27; In 1.17 -1.33 1.32; O -2.20 0.97 0.20; O 0.38 -2.70 -0.28; O 1.79 0.54 2.08; O -0.28 2.35 -1.70; O 2.92 0.63 -0.68; O 1.02 -0.76 -2.81; Ga 0.00 0.84 -2.97; In -2.87 -0.49 -1.14; Ga 2.67 1.54 0.90; Ga 0.61 -2.42 -2.05; O -1.63 -0.19 -2.81; O -0.61 0.52 3.20; O -0.40 -2.42 2.27; Ga -1.14 -3.10 0.71; O -2.65 -2.12 0.32; In -1.72 3.02 -0.35", "its_own_atoms'_wavenumbers_cm⁻¹": [3733, 1710, 1600, 1138, 724, 559, 433, 233, 200], "formation_energy_eV": {"r²SCAN": -0.52, "HSE06": -0.21, "DD-PBE0": -0.27, "HISS": -0.33, "HSE06, relaxed": -0.21}, "to_add_for_a_free_energy_eV": {"against": "0.01 bar of H₂O", "100 °C": 0.79}}}], "two_hydroxyls_over_the_whole_molecule_eV": {"r²SCAN": -0.28, "HSE06": -0.31, "DD-PBE0": -0.33, "HISS": -0.36, "HSE06, relaxed": -0.3}, "notes": ["At charge 0, the film doesn't go back once the defect is undone, but in r²SCAN stays 0.16 eV over where it began.", "In the form of the other sort, the film doesn't go back once the defect is undone, but in r²SCAN stays 0.16 eV over where it began."], "note_on_the_runs": "A run of rough relaxations has up to four, with the time of all and the steps of the longest.", "run_times": ["rough r²SCAN relaxations of a search, in our DFT code, 48 runs (180 to 183 atoms): 266 to 2,952 s each on 4 vCPUs (AMD EPYC, Intel Xeon).", "relaxations with a learned potential, and not DFT (183 atoms): 10 s on one shared H100.", "r²SCAN relaxation and single point, in our DFT code, 5 runs (180 to 183 atoms): 201 to 438 s each on 8 vCPUs (AMD EPYC, Intel Xeon).", "single points in HSE06, DD-PBE0, HISS, with the search for lower states, in our DFT code, 3 runs (180 to 183 atoms): 40 to 45 s each on one H100.", "HSE06 relaxation and single point, in our DFT code, 3 runs (180 to 183 atoms): 22 to 29 s each on one H100.", "r²SCAN force constants by finite differences, in our DFT code, 3 runs (180 to 183 atoms): 665 to 1,163 s each on 8 vCPUs (AMD EPYC, Intel Xeon).", "the molecule H₂O in each method, with its modes, in our DFT code (3 atoms): 178 s on 8 vCPUs (AMD EPYC).", "rough r²SCAN relaxations of a search, in our DFT code (180 atoms): 43 s on 8 vCPUs (AMD EPYC).", "single points in r²SCAN, HSE06, DD-PBE0, HISS, with the search for lower states, in our DFT code (180 atoms): 133 s on one H100.", "single points in HSE06, with the search for lower states, in our DFT code (180 atoms): 40 s on one H100."]}